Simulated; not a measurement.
{"step": "NBN* → BN* + N*", "face": "Ru(0001)", "about": "Part of a survey of atoms and small clusters of C, B, Si and P, some with N or O, which a precursor or co-reactant might leave in the thermal atomic layer deposition of Ru on itself. The slab was cut from the crystal at rev-vdW-DF2's lattice (a = 2.711, c = 4.276 Å), and is 6.4 Å thick, with its lowest 50% of atoms held. In rev-vdW-DF2's tests of this slab with Cl, CO and an adatom, a finer k-mesh than the energies' moved an energy of adsorption by up to 0.01 eV (0.5%), a wider cell (where the site was the same) by 0.01 eV (0.6%), and more held layers by 0.07 eV (3.3%), where the percentages are of those energies' mean size.", "method": "Plane-wave PAW DFT in our DFT code. rev-vdW-DF2 made the structures and vibrations, from starts that learned potentials proposed, and r²SCAN+rVV10, optB88-vdW and RPBE are single points on those structures. optB88-vdW is close kin to rev-vdW-DF2, so their agreement shows little, and RPBE has no dispersion, so it binds large fragments too weakly. A star marks what is adsorbed. Each fragment is alone in its cell on a clean face, where a film that grows is crowded and rough. Energies are electronic, with no zero-point energy unless they say so. The slab is Ru64, with its lowest 32 atoms held, in a cell of 1.02 nm² by 22.5 Å, with a dipole correction. Its k-mesh is 2×2 shifted for structures and 3×3 shifted for energies, which are extrapolated from a Gaussian smearing of 0.2 eV. Each energy had a search for lower electronic states. rev-vdW-DF2's also tested for a magnet, and the other methods have spin only where it found one. Wavenumbers are with the slab held still, so by the reduced mass the stretch of a bond to one of its atoms is too low, by up to about half where that atom is much the lighter. Reactants and products are each at their lowest found, and apart, from runs that aren't among those timed here. Atoms count as bonded within 1.22 times the sum of their covalent radii plus 0.1 Å, and hollows of different stacking aren't told apart.", "search": "The learned potential PET-MAD began 18 scans and 40 guesses with the bonds half made, and refined the lowest, which it also tried at 24 other places. Another learned potential climbed from 32 copies of the lowest tops. DFT tried 4 of the lowest paths, and a lower one may exist. Moves between sites and conformers are taken to be faster than the step. One calculator jumped between all these structures, which is the likely cause of any warning on its trajectory's energy.", "known_errors": ["Against 15 barriers of small molecules on Ru, Rh, Ir and NiAl, derived from measurements (three are those of functionals that match molecular beams, one of them RPBE), the mean absolute error was 0.41 eV (46% of the mean size) in rev-vdW-DF2, 0.50 (55%) in r²SCAN+rVV10, 0.35 (39%) in optB88-vdW and 0.16 (18%) in RPBE. On average rev-vdW-DF2 put the 7 from the gas 0.56 eV (77%) too low, the 5 splittings on the surface 0.29 eV (31%) too low and the 3 recombinations 0.28 eV (22%) too high. In rev-vdW-DF2, 29 differences between them of over 0.2 eV (0.87 on average) were 58% off, and 86% had the right sign. So rev-vdW-DF2 missed our pass mark (0.2 eV and 25%, with differences under 50% off and 85% right in sign). RPBE met it. Trends between faces are barely tested. No measured case had a halogen, a precursor or a large ligand, or was on Mo or a silicide.", "No measured case had B, Si, P, a bare cluster or a C–C scission, and the error in an energy of formation grows with each atom.", "A random 162 steps were searched again on PET-MAD alone, about three times as hard and from another seed. In rev-vdW-DF2 its top was over 0.1 eV lower (about 14% of a typical barrier) in 24, and that much higher in 11. Only 10 of the lower ones were converged saddles that lead to the products, and those were at most 0.5 eV lower.", "As a test of the program alone, VASP made r²SCAN+rVV10 single points on the same structures for 1099 steps of smaller fragments without spin. Its barriers differed from our DFT code's by a mean 0.004 eV (0.6% of their mean size), and by at most 0.03."], "outcome": "The top is a saddle that was converged on DFT's forces, with a negative curvature along its mode. DFT relaxations from its two sides gave the structures before and after it. Those could stop at 0.05 eV/Å, so either may be a shelf and no true minimum.", "top_above_the_reactants_eV": {"rev-vdW-DF2": 1.22, "r²SCAN+rVV10": 1.26, "optB88-vdW": 1.19, "RPBE": 1.2, "range": "0.07 eV, 6% of their mean size (0.07 eV without RPBE)"}, "reaction_energy_eV": {"rev-vdW-DF2": -0.39, "r²SCAN+rVV10": -0.48, "optB88-vdW": -0.39, "RPBE": -0.42, "range": "0.09 eV, 21% of their mean size (0.09 eV without RPBE)", "signs": "agree"}, "rates": {"about": "By transition-state theory, at kT/h over the highest in free energy of the top and the two sides, with no tunnelling, diffusion or count of equivalent paths. Where two fragments meet, a constant is per site, and is to be multiplied by both coverages. The adsorbate's atoms vibrate harmonically on a rigid slab, with imaginary modes and those under 50 cm⁻¹ raised to that, which understates the entropy of what is loosely bound.", "°C": [200, 300, 400], "forward": {"rev-vdW-DF2_zero_point_change_to_the_top_eV": -0.05, "rev-vdW-DF2_prefactor_over_the_top_at_300_°C_per_s": "8.8e+12", "log10_rate_constant_per_s": {"rev-vdW-DF2": [0.4, 2.6, 4.2], "r²SCAN+rVV10": [-0.1, 2.2, 3.9], "optB88-vdW": [0.7, 2.9, 4.4], "RPBE": [0.6, 2.8, 4.3], "range": [0.8, 0.7, 0.5], "range_without_RPBE": [0.8, 0.7, 0.5]}}, "backward": {"rev-vdW-DF2_zero_point_change_to_the_top_eV": -0.03, "rev-vdW-DF2_prefactor_over_the_top_at_300_°C_per_s": "1.1e+13", "log10_rate_constant_per_s": {"rev-vdW-DF2": [-3.8, -0.8, 1.3], "r²SCAN+rVV10": [-5.2, -2.0, 0.3], "optB88-vdW": [-3.5, -0.5, 1.5], "RPBE": [-3.9, -0.9, 1.2], "range": [1.7, 1.5, 1.2], "range_without_RPBE": [1.7, 1.5, 1.2]}}}, "in_rev-vdW-DF2": {"apart": {"NBN*": "N to 3 Ru (×2); B to 3 Ru", "BN*": "B to 3 Ru; N to 3 Ru", "N*": "N to 3 Ru"}, "along_the_path": {"before": {"eV_against_the_top_on_the_structures_mesh": -1.24, "parting_N1–B2_Å": 1.42, "bonded": "N to 3 Ru (×2); B to 3 Ru"}, "top": {"eV_against_the_top_on_the_structures_mesh": 0.0, "parting_N1–B2_Å": 2.34, "bonded": "N to 3 Ru; B to 3 Ru; N to 2 Ru"}, "after": {"eV_against_the_top_on_the_structures_mesh": -1.17, "parting_N1–B2_Å": 3.01, "bonded": "N to 3 Ru (×2); B to 3 Ru"}}, "at_the_top": {"bonds_to_the_slab_Å": {"N1–Ru(s)": [1.87, 1.96, 2.0], "B2–Ru(s)": [2.01, 2.34, 2.6], "N3–Ru(s)": [2.02, 2.11]}, "own_bonds_Å": {"B2–N3": 1.38}, "bader_charge_e": -1.36, "bader_charges_e": {"N1": -0.86, "B2": 0.94, "N3": -1.44}, "work_function_eV": {"clean": 5.3, "with_it": 5.42}, "d_band_centre_of_the_bonded_atoms_when_clean_eV": -1.46, "largest_move_of_a_slab_atom_Å": 0.16, "wavenumbers_cm-1": "250i 200 274 402 417 468 497 527 1185", "structure_Å": "N1 0.00 0.00 1.13; B2 1.79 1.41 1.63; N3 1.19 2.65 1.60; Ru(s) -1.34 -0.77 0.06; Ru(s) 1.54 -0.71 0.15; Ru(s) 0.06 1.70 0.09; Ru(s) 2.95 1.61 0.00; Ru(s) 1.45 4.02 0.12"}}, "run_times": ["a search for a fragment's poses with the learned potential PET-MAD (67 atoms): 213 s on 16 vCPUs (AMD EPYC).", "a search for a step's saddles with the learned potential PET-MAD (67 atoms): 689 s on 16 vCPUs (Intel Xeon).", "rev-vdW-DF2 search for a saddle and its ends in our DFT code, with the learned potential PET-MAD choosing the steps, 2 runs (67 atoms): 837 to 988 s each on 16 vCPUs (AMD EPYC, Intel Xeon).", "rev-vdW-DF2 relaxation of a slab in our DFT code (64 atoms): 29 s on 16 vCPUs (AMD EPYC).", "rev-vdW-DF2 single point on a slab in our DFT code, with a search for lower electronic states, 3 runs (64 to 67 atoms): 16 to 608 s each on 16 vCPUs (AMD EPYC, Intel Xeon).", "r²SCAN+rVV10 single point on a slab in our DFT code, with a search for lower electronic states, 2 runs (64 to 67 atoms): 130 to 287 s each on 16 vCPUs (AMD EPYC, Intel Xeon).", "optB88-vdW single point on a slab in our DFT code, with a search for lower electronic states, 2 runs (64 to 67 atoms): 32 to 49 s each on 16 vCPUs (AMD EPYC).", "RPBE single point on a slab in our DFT code, with a search for lower electronic states, 2 runs (64 to 67 atoms): 24 to 71 s each on 16 vCPUs (AMD EPYC, Intel Xeon).", "searches for saddles and their ends with a learned potential, and not DFT (67 atoms): 29 s on one shared H100.", "rev-vdW-DF2 force constants of an adsorbate by finite differences in our DFT code (67 atoms): 866 s on 16 vCPUs (Intel Xeon)."]}